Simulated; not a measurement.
{"formula": "GaP", "crystal": "GaP", "space_group": "F-43m", "property": "how much a point defect lowers the lattice thermal conductivity", "of": {"defect": "F between the atoms", "charge": -1, "unpaired_electrons": 0, "masses_amu": {"F": 19.0}, "1e20_per_cm3_as_percent_of_the_atoms": 0.2}, "series": ["Defects between the atoms in GaP, at a charge of −1, as scatterers of heat", "F between the atoms in GaP, at each charge, as a scatterer of heat", "F between the atoms in different crystals, at a charge of −1, as a scatterer of heat"], "method": {"programs": "VASP 6.6.1 for the forces, phono3py 4.13 for three-phonon scattering and the Boltzmann equation, FourPhonon 1.3 for four-phonon scattering, and our own scripts for the sum over the three lowest branches, isotope scattering (by Tamura's formula), relaxations, force constants and T-matrix", "steps": ["The defect's spin and starting structure were taken from a separate search of ours in VASP, among several structures. By that search's energies in r²SCAN, set against HSE06's band edges, this is its stable charge for Fermi levels from 0.5 to 2.26 eV above the valence-band top, in a gap of 2.26 eV.", "It was relaxed in r²SCAN in supercells of 64 and 216 sites, and from r²SCAN's structure in HSE06 and in PBEsol in 64, each at that method's own lattice constants, in a uniform background charge. Since one k-point can distort a defect in the small supercell, r²SCAN relaxed it there with 4 symmetric ones, and the force that one alone then leaves was taken out of the other two methods' relaxations. Its distances and stretching constants are given for the large supercell in r²SCAN, and for the small one in the other two.", "In each of those, force constants were calculated for the guest and its first neighbours, and for any far-moved or spin-bearing atoms and their neighbours, by moves of ±0.02 Å, with symmetry used for equivalent atoms. HSE06 and PBEsol take the change from the small supercell to the large one from r²SCAN. Further out, to about 11 Å, the change in the force constants comes from the defect's strain and the pure crystal's third-order constants.", "Each phonon's rate of scattering is the T-matrix's, which holds to all orders for one defect in an endless crystal (after Mingo and others, 2010). It's averaged over the defect's orientations, multiplied by the concentration, and added to the phonon's other rates. A rate that is given for a frequency is a weighted mean over the phonons within about 12% of it, each scaled to it as the fourth power (or within about 20% and as the square, for the pure crystal's). So near a sharp resonance it can be far from the rate at that very frequency. Mass and bonds interfere, so their separate parts don't add up to the whole. A resonance here is a frequency at which one scattering channel's phase shift rises through an odd multiple of π/2, where that channel scatters as strongly as it can. It may be sharp or very broad, and is counted only if the shift goes on by at least 0.1π before it falls back. The shifts are found with the crystal's spectrum smoothed over about 0.2% of its highest frequency, so a resonance that needs a sharper feature of that spectrum, such as a flat band's edge, isn't counted. In 200 tests on coarser grids of frequencies and wavevectors, 96% gave the same result within 3%. In the others the lowest resonance moved by up to 60%, or was found on only one grid.", "The pure crystal was relaxed in each method, at 0 K and with no thermal expansion. HSE06's was relaxed in r²SCAN with the hybrid's change in the forces and stress added, as found in a supercell of 64 atoms.", "Its harmonic force constants come from moving each atom by ±0.02 Å, in r²SCAN in a supercell of 216 atoms. HSE06's and PBEsol's are those, plus the method's own difference from r²SCAN in 64 atoms. Each supercell has one k-point, away from Γ, and a cutoff of 420 eV. The host's Ga has its d shell in the PAW core. The dipoles' long-range part has VASP's Born charges in PBEsol, and the electronic permittivity in r²SCAN from our DFT code. It's multiplied by 1.02 in HSE06 and 0.89 in PBEsol, as fitted to their distant force constants.", "Its third- and fourth-order constants were fitted to the forces in small, randomly shaken supercells, in r²SCAN and in PBEsol. HSE06 has no fit of its own. It takes r²SCAN's, with the third order multiplied by 1.01, the ratio of the two methods' cubic forces in one shaken supercell.", "The conductivity is the lattice's alone, with three-phonon, four-phonon and natural isotope scattering, and is a mean over directions unless one is named. Relaxation times were summed over a mesh of 29,791 wavevectors, except in the three lowest branches, which our own script summed over 6,000 distinct ones that crowd towards Γ. There the three- and four-phonon rates are interpolated, with the three-phonon ones near Γ calculated on meshes two and four times as fine. For longer waves than were calculated, both are taken to fall as the square of the frequency. What the full solution of the Boltzmann equation adds to the relaxation times' result was taken from a mesh of 9,261 wavevectors, and the tunnelling between branches was added."], "known_error": "This method missed our pass mark against measurements at 300 K. For 11 impurities that give few free carriers, r²SCAN's added thermal resistivity is typically off by a factor of 1.6, either way, where the mark was 1.5. The worst three are off by 2.5 to 3, and the conductivity itself typically by 22%. Of 21 pairs of their samples that differ clearly, 15 are in the right order. A twelfth impurity gave no result. No interstitial is in that check. It's much worse for dopants that give free carriers. For five in Si, 3C-SiC and GaN, the measured added resistivity is typically four times r²SCAN's, and can be far more, probably because the carriers' own scattering is left out. So these values aren't those of a crystal with that many free carriers. The change in the force constants is cut off beyond the nearest atoms, in every method alike. Against r²SCAN's own forces for a frozen sound wave, on ten dopants, that put the bonds' part of the scattering off by about 10% in the middle of the acoustic band, and by a typical factor of 1.5 (2.7 at worst) at the lowest frequencies tested, either way. Against published calculations of 12 defects, r²SCAN's added resistivity is within 40% for nine. For three shallow dopants it's about two to four times smaller than theirs, which we haven't explained."}, "results": {"r²SCAN": {"mean_conductivity_at_300_K_without_free_carriers_W_per_m_K": {"pure": 103, "1e17 per cm³": 102, "1e18 per cm³": 99.0, "1e19 per cm³": 81.3, "1e20 per cm³": 46.9, "1e21 per cm³": 21.5}, "defects_per_cm3_that_lower_it_by": {"a tenth": 3.4e+18, "half": 7.4e+19}, "with_1e20_defects_per_cm3": {"fall_at_300_K_percent": 54, "added_thermal_resistivity_at_300_K_m_K_per_kW": 12, "conductivity_at_300_K_with_part_of_the_scattering_W_per_m_K": {"the change of the bonds alone, as if the guest had no mass": 47.9}, "other_conductivities_W_per_m_K": {"at 200 K": {"pure": 173, "with_defects": 68.8}, "at 400 K": {"pure": 71.1, "with_defects": 36.3}, "at 600 K": {"pure": 42.1, "with_defects": 25.3}, "with boundaries that limit free paths to 20 nm, at 300 K": {"pure": 8.03, "with_defects": 6.25}, "with boundaries that limit free paths to 100 nm, at 300 K": {"pure": 22.3, "with_defects": 13.4}, "with boundaries that limit free paths to 1000 nm, at 300 K": {"pure": 58.9, "with_defects": 27.0}}, "below_which_half_of_the_heat_is_carried_by_relaxation_times_at_300_K": {"frequency_THz": {"pure": 2.1}, "free_path_nm": {"pure": 770}}, "mean_scattering_rates_of_phonons_at_300_K_per_ns": {"0.5 THz": {"by_the_defects": 0.01, "by_their_bonds_alone": 0.0097, "in_the_pure_crystal": 0.77}, "1 THz": {"by_the_defects": 0.2, "by_their_bonds_alone": 0.18, "in_the_pure_crystal": 5.0}, "1.5 THz": {"by_the_defects": 1.6, "by_their_bonds_alone": 1.5, "in_the_pure_crystal": 3.6}, "2 THz": {"by_the_defects": 30, "by_their_bonds_alone": 28, "in_the_pure_crystal": 3.9}, "3 THz": {"by_the_defects": 66, "by_their_bonds_alone": 65, "in_the_pure_crystal": 28}, "4 THz": {"by_the_defects": 31, "by_their_bonds_alone": 26, "in_the_pure_crystal": 160}}}, "lowest_resonance": {"frequency_THz": 2.3}, "the_guest's_neighbours": [{"to": "4 Ga", "distance_Å": 2.25, "stretching_constant_eV_per_Å2": -0.4}, {"to": "6 P", "distance_Å": 2.81, "stretching_constant_eV_per_Å2": 2.3}], "principal_stiffnesses_against_moving_that_atom_alone_eV_per_Å2": {"F": [4.6, 4.6, 4.6]}}, "HSE06": {"mean_conductivity_at_300_K_without_free_carriers_W_per_m_K": {"pure": 113, "1e17 per cm³": 113, "1e18 per cm³": 109, "1e19 per cm³": 88.3, "1e20 per cm³": 50.4, "1e21 per cm³": 22.9}, "defects_per_cm3_that_lower_it_by": {"a tenth": 3.1e+18, "half": 6.9e+19}, "with_1e20_defects_per_cm3": {"fall_at_300_K_percent": 55, "added_thermal_resistivity_at_300_K_m_K_per_kW": 11, "conductivity_at_300_K_with_part_of_the_scattering_W_per_m_K": {"the change of the bonds alone, as if the guest had no mass": 51.6}, "other_conductivities_W_per_m_K": {"at 200 K": {"pure": 189, "with_defects": 73.9}, "at 400 K": {"pure": 78.3, "with_defects": 39.2}, "at 600 K": {"pure": 46.7, "with_defects": 27.4}, "with boundaries that limit free paths to 20 nm, at 300 K": {"pure": 8.41, "with_defects": 6.52}, "with boundaries that limit free paths to 100 nm, at 300 K": {"pure": 23.6, "with_defects": 14.1}, "with boundaries that limit free paths to 1000 nm, at 300 K": {"pure": 63.2, "with_defects": 28.5}}, "below_which_half_of_the_heat_is_carried_by_relaxation_times_at_300_K": {"frequency_THz": {"pure": 2.1}, "free_path_nm": {"pure": 840}}, "mean_scattering_rates_of_phonons_at_300_K_per_ns": {"0.5 THz": {"by_the_defects": 0.0099, "by_their_bonds_alone": 0.0091, "in_the_pure_crystal": 0.75}, "1 THz": {"by_the_defects": 0.19, "by_their_bonds_alone": 0.17, "in_the_pure_crystal": 4.4}, "1.5 THz": {"by_the_defects": 1.5, "by_their_bonds_alone": 1.4, "in_the_pure_crystal": 3.4}, "2 THz": {"by_the_defects": 28, "by_their_bonds_alone": 26, "in_the_pure_crystal": 3.5}, "3 THz": {"by_the_defects": 65, "by_their_bonds_alone": 65, "in_the_pure_crystal": 24}, "4 THz": {"by_the_defects": 30, "by_their_bonds_alone": 26, "in_the_pure_crystal": 120}}}, "lowest_resonance": {"frequency_THz": 2.3}, "the_guest's_neighbours": [{"to": "4 Ga", "distance_Å": 2.26, "stretching_constant_eV_per_Å2": -0.5}, {"to": "6 P", "distance_Å": 2.81, "stretching_constant_eV_per_Å2": 2.2}], "principal_stiffnesses_against_moving_that_atom_alone_eV_per_Å2": {"F": [4.4, 4.4, 4.4]}}, "PBEsol": {"mean_conductivity_at_300_K_without_free_carriers_W_per_m_K": {"pure": 98.3, "1e17 per cm³": 98.0, "1e18 per cm³": 95.9, "1e19 per cm³": 81.8, "1e20 per cm³": 48.9, "1e21 per cm³": 22.3}, "defects_per_cm3_that_lower_it_by": {"a tenth": 5e+18, "half": 9.9e+19}, "with_1e20_defects_per_cm3": {"fall_at_300_K_percent": 50, "added_thermal_resistivity_at_300_K_m_K_per_kW": 10, "conductivity_at_300_K_with_part_of_the_scattering_W_per_m_K": {"the change of the bonds alone, as if the guest had no mass": 50.2}, "other_conductivities_W_per_m_K": {"at 200 K": {"pure": 168, "with_defects": 72.1}, "at 400 K": {"pure": 66.4, "with_defects": 37.5}, "at 600 K": {"pure": 38.3, "with_defects": 25.6}, "with boundaries that limit free paths to 20 nm, at 300 K": {"pure": 8.13, "with_defects": 6.41}, "with boundaries that limit free paths to 100 nm, at 300 K": {"pure": 22.0, "with_defects": 13.7}, "with boundaries that limit free paths to 1000 nm, at 300 K": {"pure": 56.3, "with_defects": 27.9}}, "below_which_half_of_the_heat_is_carried_by_relaxation_times_at_300_K": {"frequency_THz": {"pure": 2.0}, "free_path_nm": {"pure": 760}}, "mean_scattering_rates_of_phonons_at_300_K_per_ns": {"0.5 THz": {"by_the_defects": 0.013, "by_their_bonds_alone": 0.012, "in_the_pure_crystal": 0.88}, "1 THz": {"by_the_defects": 0.25, "by_their_bonds_alone": 0.23, "in_the_pure_crystal": 3.4}, "1.5 THz": {"by_the_defects": 2.0, "by_their_bonds_alone": 1.8, "in_the_pure_crystal": 3.5}, "2 THz": {"by_the_defects": 32, "by_their_bonds_alone": 31, "in_the_pure_crystal": 5.6}, "3 THz": {"by_the_defects": 55, "by_their_bonds_alone": 53, "in_the_pure_crystal": 32}, "4 THz": {"by_the_defects": 31, "by_their_bonds_alone": 28, "in_the_pure_crystal": 110}}}, "lowest_resonance": {"frequency_THz": 2.3}, "the_guest's_neighbours": [{"to": "4 Ga", "distance_Å": 2.26, "stretching_constant_eV_per_Å2": -0.2}, {"to": "6 P", "distance_Å": 2.81, "stretching_constant_eV_per_Å2": 2.0}], "principal_stiffnesses_against_moving_that_atom_alone_eV_per_Å2": {"F": [4.3, 4.3, 4.3]}}}, "agreement": "At 300 K, 1e20 of these defects per cm³ lower the mean conductivity by 54% in r²SCAN, 55% in HSE06 and 50% in PBEsol. So the methods agree closely on the added resistivity, whose largest value is 1.13 times the smallest. The lowest resonance is at 2.3 THz in r²SCAN, 2.3 THz in HSE06 and 2.3 THz in PBEsol.", "structure": {"host": {"cell_in_Å": {"r²SCAN": {"a": 5.467}, "HSE06": {"a": 5.463}, "PBEsol": {"a": 5.474}}, "sites_in_r²SCAN": [["Ga", "4a", 0.0, 0.0, 0.0], ["P", "4c", 0.25, 0.25, 0.25]], "starting_structure": "a measured one from the Crystallography Open Database"}, "the_guest's_place_in_r²SCAN_as_fractions_of_the_cell": [0.25, 0.25, 0.75], "nearby_atoms_in_r²SCAN_in_Å_from_the_guest_with_x_along_a_and_y_in_the_plane_of_a_and_b": [["F", 0.0, 0.0, 0.0], ["Ga", -1.29, -1.29, 1.29], ["Ga", 1.3, 1.3, 1.3], ["Ga", -1.3, 1.3, -1.3], ["Ga", 1.3, -1.3, -1.3], ["P", 0.0, 0.0, 2.81], ["P", -2.81, 0.0, 0.0], ["P", 0.0, 2.81, 0.0], ["P", 0.0, -2.81, 0.0], ["P", 2.81, 0.0, 0.0], ["P", 0.0, 0.0, -2.81]]}, "notes": {"on all the methods": ["These values are for this defect alone, spread at random, with no clusters or precipitates. The higher concentrations may be far more than the crystal can dissolve.", "A charged defect comes with free carriers or with other defects that balance its charge, and their own scattering is left out, as is any heat that carriers conduct. For a shallow dopant, the free carriers can scatter more than the dopant does.", "The charge's pull on the ions is included only within the supercell. In 16 tests in r²SCAN, carrying it on to 11 Å by Coulomb's law typically raised the added resistivity by about 10% (from −4 to +21%), so it's probably a little low here, unless other charges screen that pull. The rates at the lowest frequencies typically rose by half, and at most nearly threefold, while some others fell. In 56 more tests it moved the lowest resonance by over 10% in about a tenth, and at most by a factor of two.", "Spin–orbit coupling is left out.", "In r²SCAN, the added resistivity at 1e20 per cm³ changes by under 0.1% without the finest mesh of wavevectors, by relaxation times.", "The pure crystal's own force constants and scattering rates were calculated once beforehand, in 113 core-hours, which the runs below leave out.", "VASP prints its BRMIX warning once in a charged cell's first, rough run, since that starts from neutral atoms' density. That one is harmless."]}, "run_times": ["r²SCAN relaxation in VASP, 2 runs (65 to 217 atoms): 607 to 990 s each on 32 vCPUs (AMD EPYC).", "r²SCAN relaxation in VASP (65 atoms): 74 s on 16 vCPUs (AMD EPYC).", "r²SCAN force constants in VASP (65 atoms): 1,076 s on 16 vCPUs (AMD EPYC).", "the change in the force constants, and the supercell's stability, 4 runs: 2 s each on 4 vCPUs (AMD EPYC).", "r²SCAN force constants in VASP, 3 runs (217 atoms): 1,148 to 2,862 s each on 32 vCPUs (AMD EPYC, Intel Xeon).", "the T-matrix, and the Boltzmann equation in phono3py, 3 runs: 283 to 376 s each on 16 vCPUs (AMD EPYC, Intel Xeon).", "the scattering's phase shifts, for any resonances, 3 runs: 74 to 108 s each on 16 vCPUs (Intel Xeon).", "HSE06 relaxation in VASP (65 atoms): 325 s on 16 vCPUs (AMD EPYC).", "HSE06 force constants in VASP (65 atoms): 2,280 s on 16 vCPUs (Intel Xeon).", "PBEsol relaxation in VASP (65 atoms): 68 s on 16 vCPUs (AMD EPYC).", "PBEsol force constants in VASP (65 atoms): 296 s on 16 vCPUs (Intel Xeon)."]}